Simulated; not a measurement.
{"conductor": "NbAs (TaAs type)", "space_group": "I4_1md (109)", "shape": "a free-standing (112) film whose faces are the two unlike sides of one cut, with the upper ending in Nb", "atoms_in_the_bare_cut's_repeat": "Nb10As10", "cover_on_the_upper_face": "N", "nominal_thickness_nm_at_r²SCAN's_lattice": 1.13, "series": ["The (112) films of NbAs (TaAs type) whose faces are the two unlike sides of one cut, with the upper ending in Nb, with N on the upper face", "Covers on the 1.13 nm (112) film of NbAs (TaAs type) whose faces are the two unlike sides of one cut, with the upper ending in Nb"], "about": "The ballistic conductance counts the channels that are open along the current, with the atoms at rest. It's the most that this perfect periodic structure could pass, with ideal contacts, and isn't a resistivity: a real line conducts far less once it's longer than a mean free path, and roughness can scatter its surface's states most.", "method": "Plane-wave PAW DFT in VASP, in r²SCAN, PBEsol, RPBE and PBEsol+SOC, at 450 eV, with the datasets N, As and Nb_pv, about 13 Å of vacuum and no dipole correction. The structure is r²SCAN's, and in PBEsol and RPBE it's scaled evenly to that method's own bulk volume, without being relaxed again. PBEsol+SOC adds spin–orbit coupling to PBEsol's converged potential, without further self-consistency. The self-consistent run, which gives the work function, has a Gaussian smearing of 0.06 eV, and k-points that span 60 Å or more. In its fixed potential we took the bands and their slopes at 216 k-points in r²SCAN. Our own script then continued each level linearly across its cell of that mesh, found the chemical potential at 300 K, and averaged the number of open channels over the electrons' energies. The bulk's values are calculated likewise, along the same direction, with our tests' finer mesh and shorter step, which may still leave them a few per cent too high. The nominal thickness is that of a layer that holds the conductor's atoms at the bulk's mean volume for an atom. The adsorption energy is over the bare film and half of a molecule of N2, at 0 K and with no zero-point energy, so a negative one binds. 1 fΩ m² is 10⁻¹⁵ Ω m², and one quantum is 77.5 µS.", "structure_found_by": "It's a flat cut through the crystal. It keeps r²SCAN's bulk lattice along its plane, in the shortest repeat. PBEsol relaxed all its atoms, both as cut and from a shaken start with no symmetry. The shaken one ended no lower, to within 7 meV, so r²SCAN then relaxed the other. Longer repeats and other packings weren't searched, so it needn't be the lowest form, and a real film might reconstruct or break up. One N atom in each repeat was then set on the upper face at 6 places in turn, and the whole film was shaken and relaxed in PBEsol. Those ended up to 1.57 eV apart, and r²SCAN relaxed the lowest, in any symmetry that it nearly had and that cost it no energy. Other coverages, other orders and starts beneath the face weren't tried. The cover has one atom in each repeat of the bare film, or 3.2 per nm². It's perfectly ordered, so it changes the bands but scatters nothing. Its atoms lie 4.9 Å apart, in rows that are 6.4 Å apart and run at 0° to [1-10] and 90° to [11-1]. r²SCAN's relaxation has 0.1 eV of smearing, and k-points that span 40 Å or more. With those it also tried a start with parallel moments and one with mixed signs. The cell is 0.007 eV lower with moments, so it was relaxed again with them, and the other methods start from those. Each method's final run also started from larger moments, whose state is taken, with no further relaxation, if it's over 3 meV lower. Another magnetic order may be lower still. The bare film, with which it's compared, is magnetic.", "tests": "Our sums gave free electrons' exact conductance within 1% in one, two and three dimensions, but they can miscount at a node or a small gap, usually upwards, unless the mesh there is very fine. Several metals' bulk conductances are within about 1% of those that a second code, our DFT code, gave by another method, and CoSi's and CuAl2's within 3%. A finer mesh moved most tested bulks' by at most about 1%. In seven films, of Cu, Ru, Mo, NiAl, MoP, CoSi and NbAs, a cutoff of 600 eV, 5 Å more vacuum, denser k-points or a finer mesh for the bands moved r²SCAN's conductance by at most 1.1%, its excess energy by 0.4% and its work function by 0.03 eV (0.7%). ", "lab_check": "The conductance hasn't been checked against measurements. The work functions missed our check, on 24 clean faces of ten elements, in films of 1.5 nm or more, against Derry, Kern and Worth's recommended values (as arXiv:1902.07811 quotes them). On average r²SCAN's were 0.28 eV (5.9%) off, PBEsol's 0.20 eV (4.2%) and RPBE's 0.41 eV (8.7%), mostly too low, where our mark was 5%. Their changes between faces were 38 to 43% off, against a mark of 35%, though about 89% had the right sign.", "doubts": ["Some of these results are doubtful; see the notes after them."], "results": {"r²SCAN": {"ballistic_conductance_along": {"[1-10]": {"in_quanta_of_2e2_over_h_per_nm_of_width": 1.33, "per_area_of_the_cross_section_per_fOhm_m2": 0.0911, "the_bulk's_per_fOhm_m2": 0.0521, "over_the_bulk's": 1.75, "over_the_bare_film's": 1.87, "quanta_with_the_chemical_potential_shifted_by_eV": {"-0.2": 1.71, "-0.1": 2.05, "+0.1": 1.56, "+0.2": 2.13}, "percent_in_the_up_spin": 86, "conductivity_over_the_bulk's_if_all_states_had_one_lifetime": 0.563}, "[11-1]": {"in_quanta_of_2e2_over_h_per_nm_of_width": 1.24, "per_area_of_the_cross_section_per_fOhm_m2": 0.0848, "the_bulk's_per_fOhm_m2": 0.0291, "over_the_bulk's": 2.92, "over_the_bare_film's": 1.17, "quanta_with_the_chemical_potential_shifted_by_eV": {"-0.2": 1.69, "-0.1": 2.07, "+0.1": 1.49, "+0.2": 1.83}, "percent_in_the_up_spin": 81, "conductivity_over_the_bulk's_if_all_states_had_one_lifetime": 1.4}}, "density_of_states_at_the_chemical_potential_per_eV_and_atom_of_the_conductor": 0.29, "the_bulk's_density_of_states": 0.0445, "mean_of_the_two_faces'_work_functions_eV": 4.78, "adsorption_energy_eV_per_atom": -1.12, "moments_in_the_atoms'_spheres_muB": {"least": -0.15, "most": 0.67, "sum": 0.92}}, "PBEsol": {"lengths_scaled_by": 0.9915, "ballistic_conductance_along": {"[1-10]": {"in_quanta_of_2e2_over_h_per_nm_of_width": 1.8, "per_area_of_the_cross_section_per_fOhm_m2": 0.124, "the_bulk's_per_fOhm_m2": 0.0565, "over_the_bulk's": 2.2, "over_the_bare_film's": 0.506, "quanta_with_the_chemical_potential_shifted_by_eV": {"-0.2": 2.43, "-0.1": 1.84, "+0.1": 2.27, "+0.2": 2.38}, "conductivity_over_the_bulk's_if_all_states_had_one_lifetime": 0.596}, "[11-1]": {"in_quanta_of_2e2_over_h_per_nm_of_width": 2.81, "per_area_of_the_cross_section_per_fOhm_m2": 0.194, "the_bulk's_per_fOhm_m2": 0.0316, "over_the_bulk's": 6.12, "over_the_bare_film's": 0.994, "quanta_with_the_chemical_potential_shifted_by_eV": {"-0.2": 2.16, "-0.1": 2.37, "+0.1": 2.99, "+0.2": 2.93}, "conductivity_over_the_bulk's_if_all_states_had_one_lifetime": 3.42}}, "density_of_states_at_the_chemical_potential_per_eV_and_atom_of_the_conductor": 0.511, "the_bulk's_density_of_states": 0.0483, "mean_of_the_two_faces'_work_functions_eV": 4.73, "adsorption_energy_eV_per_atom": -1.29, "moments_in_the_atoms'_spheres_muB": "none"}, "RPBE": {"lengths_scaled_by": 1.0074, "ballistic_conductance_along": {"[1-10]": {"in_quanta_of_2e2_over_h_per_nm_of_width": 1.77, "per_area_of_the_cross_section_per_fOhm_m2": 0.12, "the_bulk's_per_fOhm_m2": 0.0556, "over_the_bulk's": 2.16, "over_the_bare_film's": 0.906, "quanta_with_the_chemical_potential_shifted_by_eV": {"-0.2": 2.38, "-0.1": 1.79, "+0.1": 2.27, "+0.2": 2.32}, "conductivity_over_the_bulk's_if_all_states_had_one_lifetime": 0.6}, "[11-1]": {"in_quanta_of_2e2_over_h_per_nm_of_width": 2.77, "per_area_of_the_cross_section_per_fOhm_m2": 0.188, "the_bulk's_per_fOhm_m2": 0.0312, "over_the_bulk's": 6.03, "over_the_bare_film's": 0.834, "quanta_with_the_chemical_potential_shifted_by_eV": {"-0.2": 2.05, "-0.1": 2.26, "+0.1": 2.95, "+0.2": 2.86}, "conductivity_over_the_bulk's_if_all_states_had_one_lifetime": 3.39}}, "density_of_states_at_the_chemical_potential_per_eV_and_atom_of_the_conductor": 0.539, "the_bulk's_density_of_states": 0.0529, "mean_of_the_two_faces'_work_functions_eV": 4.54, "adsorption_energy_eV_per_atom": -0.95, "moments_in_the_atoms'_spheres_muB": "none"}, "PBEsol+SOC": {"lengths_scaled_by": 0.9915, "ballistic_conductance_along": {"[1-10]": {"in_quanta_of_2e2_over_h_per_nm_of_width": 1.81, "per_area_of_the_cross_section_per_fOhm_m2": 0.125, "the_bulk's_per_fOhm_m2": 0.0474, "over_the_bulk's": 2.64, "quanta_with_the_chemical_potential_shifted_by_eV": {"-0.2": 2.42, "-0.1": 1.84, "+0.1": 2.25, "+0.2": 2.35}, "conductivity_over_the_bulk's_if_all_states_had_one_lifetime": 0.786}, "[11-1]": {"in_quanta_of_2e2_over_h_per_nm_of_width": 2.79, "per_area_of_the_cross_section_per_fOhm_m2": 0.193, "the_bulk's_per_fOhm_m2": 0.0274, "over_the_bulk's": 7.02, "quanta_with_the_chemical_potential_shifted_by_eV": {"-0.2": 2.14, "-0.1": 2.34, "+0.1": 2.87, "+0.2": 2.86}, "conductivity_over_the_bulk's_if_all_states_had_one_lifetime": 4.33}}, "density_of_states_at_the_chemical_potential_per_eV_and_atom_of_the_conductor": 0.511, "the_bulk's_density_of_states": 0.0473}}, "agreement_on_the_conductance_per_area": {"[1-10]": {"range_across_methods_as_percent_of_their_mean": 29, "it_is": "above the bulk's in every method"}, "[11-1]": {"range_across_methods_as_percent_of_their_mean": 66, "it_is": "above the bulk's in every method"}}, "inside_the_film": {"about": "In r²SCAN. The shares of the conductance along [1-10] weigh each state by its projections on the atoms' spheres, which favour d orbitals.", "layers": 10, "spacings_of_the_top_layers_in_the_bulk_and_here_A": [[0.372, 0.354], [1.893, 1.942], [0.372, 0.386]], "the_cover": {"atoms_per_nm2": 3.2, "height_over_the_conductor's_highest_atom_A": 1.17, "bonds_within_1.25_times_its_shortest_A": {"Nb": [1.9, 1.94]}, "percent_of_the_conductance": 1.6}, "percent_of_the_conductance_by_layer_from_the_top": [["Nb2", 19.3], ["As2", 3.2], ["Nb2", 16.5], ["As2", 2.1], ["Nb2", 11.9], ["As2", 1.9], ["Nb2", 12.0], ["As2", 1.7], ["Nb2", 26.8], ["As2", 3.0]]}, "structure_in_r²SCAN": {"repeat_A": [[4.9062, 0.0, 0.0], [0.0, 6.3826, 0.0]], "currents'_directions": {"[1-10]": [1.0, 0.0, 0.0], "[11-1]": [0.0, -1.0, 0.0]}, "atoms_A": [["As", 3.795, 0.246, 7.393], ["As", 2.349, 3.438, 7.389], ["Nb", 1.309, 5.742, 7.989], ["Nb", -0.075, 2.555, 7.995], ["As", 1.225, 1.228, 9.789], ["As", 0.027, 4.418, 9.798], ["Nb", 3.686, 0.323, 10.101], ["Nb", 2.476, 3.508, 10.098], ["As", 3.687, 2.151, 12.042], ["As", 2.475, 5.343, 12.025], ["Nb", 1.23, 1.251, 12.41], ["Nb", 0.034, 4.433, 12.424], ["As", 1.251, 3.063, 14.309], ["As", 0.017, -0.116, 14.288], ["Nb", 3.715, 2.217, 14.713], ["Nb", 2.485, 5.341, 14.655], ["As", 3.506, 4.05, 16.806], ["As", 2.46, 0.795, 16.447], ["Nb", 0.953, 2.863, 17.009], ["Nb", -0.034, 0.113, 16.952], ["N", 0.138, 1.609, 18.175]], "their_moments_muB": [-0.03, -0.03, 0.66, 0.65, -0.02, -0.02, 0.01, -0.02, 0.0, 0.0, 0.0, 0.01, 0.0, 0.0, -0.01, -0.05, 0.0, 0.0, -0.04, -0.12, -0.01]}, "notes_on_the_results": {"doubts": ["It has moments in r²SCAN, unlike the bulk in these runs. r²SCAN tends to overestimate a metal's moments, so they may be too large or spurious.", "The methods differ by over half on the largest moment, which is part of their spread.", "In r²SCAN the conductance changes by over half within 0.1 eV of the chemical potential, so a small error in the levels would move it much."]}, "run_times": ["r²SCAN relaxation of a bulk crystal, in VASP, 2 runs (4 atoms): 49 to 277 s each on 16 vCPUs (AMD EPYC).", "r²SCAN bands of a bulk crystal, in VASP (4 atoms): 8,225 s on 32 vCPUs (AMD EPYC).", "PBEsol relaxation of a bulk crystal, in VASP, 2 runs (4 atoms): 22 to 97 s each on 16 vCPUs (AMD EPYC, Intel Xeon).", "PBEsol bands of a bulk crystal, in VASP (4 atoms): 2,937 s on 32 vCPUs (AMD EPYC).", "RPBE relaxation of a bulk crystal, in VASP, 2 runs (4 atoms): 27 to 112 s each on 16 vCPUs (AMD EPYC, Intel Xeon).", "RPBE bands of a bulk crystal, in VASP (4 atoms): 5,113 s on 32 vCPUs (AMD EPYC).", "PBEsol bands with spin–orbit coupling of a bulk crystal, in VASP (4 atoms): 16,429 s on 32 vCPUs (AMD EPYC).", "PBEsol relaxation of a film, in VASP, 9 runs (20 to 21 atoms): 390 to 3,207 s each on 32 vCPUs (AMD EPYC, Intel Xeon).", "r²SCAN relaxation of a film, in VASP, 4 runs (20 to 21 atoms): 1,116 to 10,543 s each on 32 vCPUs (AMD EPYC, Intel Xeon).", "r²SCAN single point of a film, in VASP, 7 runs (20 to 21 atoms): 749 to 5,060 s each on 32 vCPUs (AMD EPYC, Intel Xeon).", "r²SCAN bands of a film, in VASP, 2 runs (20 to 21 atoms): 4,974 to 35,397 s each on 32 vCPUs (Intel Xeon).", "r²SCAN single point of a bulk crystal, in VASP (4 atoms): 578 s on 16 vCPUs (AMD EPYC).", "PBEsol bands of a film, in VASP, 2 runs (20 to 21 atoms): 2,350 to 6,117 s each on 32 vCPUs (AMD EPYC).", "PBEsol single point of a film, in VASP, 3 runs (20 to 21 atoms): 750 to 2,816 s each on 32 vCPUs (AMD EPYC, Intel Xeon).", "PBEsol single point of a bulk crystal, in VASP (4 atoms): 184 s on 16 vCPUs (AMD EPYC).", "RPBE bands of a film, in VASP, 2 runs (20 to 21 atoms): 2,431 to 4,758 s each on 32 vCPUs (Intel Xeon).", "RPBE single point of a film, in VASP, 3 runs (20 to 21 atoms): 1,081 to 1,539 s each on 32 vCPUs (AMD EPYC, Intel Xeon).", "RPBE single point of a bulk crystal, in VASP (4 atoms): 265 s on 16 vCPUs (AMD EPYC).", "PBEsol relaxation of a film, in VASP, which ended unfinished (21 atoms): 4,563 s on 32 vCPUs (AMD EPYC).", "r²SCAN relaxation of a film, in VASP, which ended unfinished (21 atoms): 7,626 s on 32 vCPUs (AMD EPYC).", "r²SCAN relaxation of a molecule, in VASP, 2 runs (2 atoms): 21 to 35 s each on 16 vCPUs (AMD EPYC).", "r²SCAN single point of a molecule, in VASP (2 atoms): 20 s on 16 vCPUs (AMD EPYC).", "PBEsol relaxation of a molecule, in VASP, 2 runs (2 atoms): 8 to 25 s each on 16 vCPUs (AMD EPYC, Intel Xeon).", "PBEsol single point of a molecule, in VASP (2 atoms): 11 s on 16 vCPUs (AMD EPYC).", "RPBE relaxation of a molecule, in VASP, 2 runs (2 atoms): 7 to 18 s each on 16 vCPUs (AMD EPYC, Intel Xeon).", "RPBE single point of a molecule, in VASP (2 atoms): 19 s on 16 vCPUs (AMD EPYC).", "PBEsol bands with spin–orbit coupling of a film, in VASP (21 atoms): 10,241 s on 32 vCPUs (AMD EPYC)."]}